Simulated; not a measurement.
{"formula": "Sr2FeMoO6", "space_group": "Fm-3m", "property": "phonon-limited electrical resistivity", "method": {"name": "An attempt at harmonic phonons and their coupling to each spin's electrons by linear response in PBEsol, without spin–orbit coupling", "program": "dft", "known_error": "It leaves out magnons and disorder of the spins, and in our tests it gave 0.24 to 0.79 times the measured resistivities of seven magnets that are ordered at 300 K, and Fe's current a polarisation of 21%, against 77% measured in a film (arXiv:2412.20531)."}, "notes": ["It's in PBEsol since we don't run r²SCAN's linear response on magnets.", "The remaining notes are on the crystal's structure and ground state.", "A measured crystal that otherwise matches it is reported with a distortion to a lower symmetry, which the calculated one lacks.", "Without a U, r²SCAN can turn an insulating oxide or halide with moments into a metal.", "r²SCAN can give a metal moments that are too large, or that the real one lacks, and can choose the wrong order."], "caution": "The crystal's structure or ground state is in some doubt; see the notes after the results.", "values": {"resistivity_300K_microohm_cm": null}, "structure": {"cell": {"a": 7.892}, "sites": [["Sr", "8c", 0.25, 0.25, 0.25], ["Fe", "4a", 0, 0, 0], ["Mo", "4b", 0.5, 0.5, 0.5], ["O", "24e", 0.2549, 0, 0]], "relaxed_in": "r²SCAN", "starting_structure": "a measured one from the Crystallography Open Database"}, "measured": ["The measured Curie temperature is about 420 K, for the crystal whose published structure has space group I4/mmm (quoted by Ziese, arXiv:cond-mat/0111263, 2001)."], "ground_state": {"method": "r²SCAN", "program": "dft", "energy_above_hull_meV_per_atom": 0, "magnetic_order": "ferrimagnetic"}, "notes_on_the_results": {"notes": ["No value is given. In PBEsol it has an imaginary harmonic phonon, of 14.5i meV at Γ. In this magnetic order the crystal may distort, or be held by its atoms' own motion, or the functional may be wrong. Over the three modes of that frequency, O has 100% of the atoms' mean square displacement. Of the mean square motion between O and its nearest neighbours (Fe and Mo), nearly all is across the bonds. The run stops at the first phonon past about 2.5i meV, so any that it hadn't reached may be more strongly imaginary. For the linear response, the crystal was first relaxed again in PBEsol, where its volume is 1.3% smaller. The moments within its atoms' spheres are 8% below the ground state's, and its net moment is 4.00 μB per formula unit, against the ground state's 4.00.", "The remaining notes are on the crystal's structure and ground state.", "An atom of Fe has a shortest bond of 2.01 Å, against 1.86 in the starting structure. So it may have ended in a higher spin state than the real crystal's, and then the structure, moments and gap aren't the real one's.", "The crystal's relaxation began in space group I4/mmm with 10 atoms in the primitive cell, and ended within 0.03 Å of the higher symmetry of space group Fm-3m.", "The Fe ions lie on a symmetry axis and, by a rough count from the net moment, may have their d level partly filled. Uniform strains that split it led to no clearly lower state, but no run started from a Jahn–Teller distortion that alternates from ion to ion. So r²SCAN could have missed a gap that needs such a distortion, or an order of the orbitals or charges."]}, "run_times": {"this_property": ["PBEsol single point, 2 runs (10 atoms, spin-polarised): 6 s (4×4×4 k-mesh) and 10 s (9×9×9 k-mesh) on 4 vCPUs (AMD EPYC).", "PBEsol relaxation (10 atoms, 7×7×7 k-mesh, spin-polarised, 5 steps): 13 s on 4 vCPUs (AMD EPYC).", "PBEsol DFPT electron–phonon coupling with its ground state and Boltzmann resistivity, stopped early after an imaginary phonon (10 atoms, 6×6×6 k-mesh, 2×2×2 q-mesh, spin-polarised): 44 s on 16 vCPUs (AMD EPYC).", "Together these used 14 vCPU-minutes."]}}